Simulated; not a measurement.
{"formula": "RbSrMnI5", "space_group": "C2/c", "property": "Bader charges", "method": {"name": "r²SCAN+U+rVV10 (U = 1.7 eV on Mn), with Bader's analysis of the density", "program": "our DFT code", "known_error": "In our tests on over 100 crystals, our DFT code's and VASP's mean charges of an element differed by 0.01 e in the median, and by about 0.3 e at most, in perchlorates, where our DFT code's match a calculation with all the electrons."}, "notes": ["Sites are numbered by element in the order of the structure's list, and are given only where an element's atoms differ by 0.05 e or more.", "A Bader charge is not an oxidation state: in a salt it's usually smaller, and in an alloy it also counts how the atoms share the space.", "Our own script averages the atoms' charges, and gives any maximum of the density on a bond between two like atoms of a non-metal or metalloid to those atoms.", "The values leave out spin–orbit coupling.", "The remaining notes are on the crystal's structure and ground state.", "In our tests on five chlorides and bromides, the gap in r²SCAN with a U was up to 1.5 eV too narrow.", "With spin–orbit coupling a gap in r²SCAN+U+rVV10 is usually too narrow, so it needn't be nearer the real one than the gap without.", "r²SCAN+U+rVV10 can choose the wrong magnetic order, or give one to a crystal that really has none."], "caution": "The crystal's structure or ground state is in some doubt; see the notes after the results.", "structure": {"cell": {"a": 10.33, "b": 13.827, "c": 11.201, "beta": 112.78}, "sites": [["Rb", "4e", 0, 0.3606, 0.25], ["Sr", "4a", 0, 0, 0], ["Mn", "4e", 0, 0.6828, 0.25], ["I", "4e", 0, 0.1031, 0.25], ["I", "8f", 0.134, 0.2101, 0.6301], ["I", "8f", 0.1746, 0.4285, 0.9505]], "relaxed_in": "r²SCAN+U+rVV10 (U = 1.7 eV on Mn)", "starting_structure": "a calculated one from the Alexandria database"}, "values": {"mean_charges_e": {"Rb": 0.85, "Sr": 1.55, "Mn": 1.18, "I": -0.72}, "charges_of_unlike_sites_e": {"I1": -0.77, "I2": -0.7, "I3": -0.71}, "mean_basin_volumes_Å3": {"Rb": 31.9, "Sr": 20.6, "Mn": 16.6, "I": 58.0}}, "ground_state": {"method": "r²SCAN+U+rVV10", "program": "our DFT code", "energy_above_hull_meV_per_atom": 60, "magnetic_order": "antiferromagnetic", "kind_of_order_is_decided_in_this_method": false}, "notes_on_the_results": {"notes": ["The basins leave out 3% of the cell, where the density is under 0.001 electrons per bohr³.", "The remaining notes are on the crystal's structure and ground state.", "The magnetic order is undecided, since the lowest states are too close to rank with confidence.", "The gap depends on the order: in r²SCAN+U+rVV10 and on the same k-points, another state, with a net moment of 5.0 μB per formula unit, has a gap that is 0.16 eV narrower."]}, "run_times": {"this_property": ["Our DFT code, r²SCAN+U+rVV10 single point with Bader charges (16 atoms, 63 k-points, spin-polarised): 4.9 min on 16 vCPUs (Intel Xeon)."]}}